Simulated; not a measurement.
{"formula": "HfMo2", "space_group": "Fd-3m", "property": "phonon spectrum", "method": {"name": "harmonic phonons by finite displacements in r²SCAN", "program": "The DFT code for the forces and phonopy 4.13 for the interpolation, with our own scripts for the force constants and sums", "known_error": "In our tests on crystals that r²SCAN makes metals without moments, the entropy at 298 K was typically 2% from the measured one and at worst 13% too low (13 crystals), the highest optical frequency at Γ, without any longitudinal shift, typically 4% and at worst 14% (14), and the zone's boundary wasn't tested."}, "notes": ["The force constants are from frozen waves at 3 distinct wavevectors, on a superlattice that is at least 10 Å across.", "The electrons are smeared by 0.15 eV, which weakens any anomaly that comes from the Fermi surface.", "The sums over the modes are given whether or not the crystal survives to each temperature, and leave out anharmonicity, thermal expansion and the electrons' part.", "The k-points can move a metal's low modes far: in our tests a denser mesh raised one by half in one metal, and made a large imaginary one real in another.", "An instability that the Fermi surface causes between the calculated wavevectors could be missed, as could a weak one to a uniform strain.", "The Debye temperature is that of a Debye spectrum with the same mean frequency, and can lie far from the usual one, which rests on the sound waves.", "The dispersion's lines are in the reciprocal axes of the conventional cell, and run from Γ up to the wave that doubles the primitive cell. A point with * is interpolated, which is least sure for the lowest branches, and can make a real mode imaginary.", "The values leave out spin–orbit coupling."], "values": {"has_imaginary_modes": false, "highest_frequency_cm-1": 331, "optical_frequencies_at_gamma_cm-1": [142, 142, 142, 144, 144, 144, 191, 191, 191, 222, 222, 249, 249, 249, 331], "frequencies_at_zone_boundary_cm-1": {"L": [85, 85, 107, 107, 125, 125, 143, 143, 183, 183, 188, 193, 196, 196, 202, 232, 232, 305], "X": [106, 106, 110, 110, 116, 116, 140, 140, 174, 174, 181, 181, 195, 195, 201, 201, 269, 269]}, "dispersion_cm-1": {"(ζ, 0, 0)": {"ζ = 0": [0, 0, 0, 142, 142, 142, 144, 144, 144, 191, 191, 191, 222, 222, 249, 249, 249, 331], "ζ = 1/4*": [27, 27, 56, 137, 137, 139, 142, 147, 147, 189, 189, 190, 217, 222, 243, 243, 250, 326], "ζ = 1/2*": [55, 55, 101, 130, 130, 132, 142, 149, 149, 183, 183, 185, 204, 220, 227, 227, 253, 310], "ζ = 3/4*": [84, 84, 114, 122, 122, 123, 145, 145, 166, 176, 176, 181, 189, 209, 209, 213, 259, 288], "ζ = 1": [106, 106, 110, 110, 116, 116, 140, 140, 174, 174, 181, 181, 195, 195, 201, 201, 269, 269]}, "(ζ, ζ, 0)": {"ζ = 0": [0, 0, 0, 142, 142, 142, 144, 144, 144, 191, 191, 191, 222, 222, 249, 249, 249, 331], "ζ = 1/4*": [37, 38, 77, 134, 135, 138, 140, 148, 149, 187, 187, 189, 213, 219, 238, 242, 246, 321], "ζ = 1/2*": [72, 74, 112, 119, 127, 132, 132, 143, 164, 180, 185, 190, 193, 212, 222, 223, 240, 298], "ζ = 3/4*": [101, 101, 109, 110, 115, 122, 130, 134, 177, 177, 179, 184, 196, 205, 209, 211, 251, 277], "ζ = 1": [106, 106, 110, 110, 116, 116, 140, 140, 174, 174, 181, 181, 195, 195, 201, 201, 269, 269]}, "(ζ, ζ, ζ)": {"ζ = 0": [0, 0, 0, 142, 142, 142, 144, 144, 144, 191, 191, 191, 222, 222, 249, 249, 249, 331], "ζ = 1/8*": [23, 23, 49, 138, 139, 139, 145, 145, 147, 189, 189, 191, 220, 220, 246, 246, 247, 327], "ζ = 1/4*": [47, 47, 91, 131, 131, 133, 144, 144, 152, 185, 185, 190, 213, 213, 239, 239, 240, 318], "ζ = 3/8*": [70, 70, 116, 118, 118, 130, 143, 143, 169, 183, 183, 188, 202, 202, 224, 234, 234, 309], "ζ = 1/2": [85, 85, 107, 107, 125, 125, 143, 143, 183, 183, 188, 193, 196, 196, 202, 232, 232, 305]}}, "density_of_states": {"bin_width_cm-1": 20, "percent_of_modes": [0, 1, 2, 3, 6, 12, 17, 7, 7, 19, 11, 6, 4, 1, 2, 2, 0]}, "mean_frequency_cm-1": 167, "mean_frequency_by_element_cm-1": {"Hf": 119, "Mo": 192}, "debye_temperature_of_the_mean_frequency_K": 321, "widest_gap_cm-1": 0, "zero_point_energy_meV_per_atom": 31.1, "vibrational_free_energy_meV_per_atom": {"50 K": 31, "100 K": 27, "200 K": 9, "298 K": -19, "600 K": -151, "1000 K": -385}, "vibrational_entropy_J_per_K_mol_atoms": {"50 K": 2.6, "100 K": 10.3, "200 K": 23.6, "298 K": 32.7, "600 K": 49.6, "1000 K": 62.2}, "isochoric_heat_capacity_J_per_K_mol_atoms": {"50 K": 6.4, "100 K": 15.7, "200 K": 21.9, "298 K": 23.5, "600 K": 24.6, "1000 K": 24.8}, "isochoric_specific_heat_at_298_K_J_per_g_K": 0.19, "mean_on_site_force_constant_N_per_m": {"Hf": 158, "Mo": 224}, "rms_displacement_along_one_axis_at_298_K_Å": {"Hf": 0.064, "Mo": 0.06}, "rms_displacement_along_one_axis_at_0_K_Å": {"Hf": 0.03, "Mo": 0.032}}, "structure": {"origin_choice": 2, "cell": {"a": 7.551}, "sites": [["Hf", "8a", 0.125, 0.125, 0.125], ["Mo", "16d", 0.5, 0.5, 0.5]], "relaxed_in": "r²SCAN", "starting_structure": "a measured one from the Crystallography Open Database"}, "ground_state": {"method": "r²SCAN", "program": "dft", "energy_above_hull_meV_per_atom": 0, "magnetic_order": "none"}, "notes_on_the_results": {"notes": ["The zone's boundary is listed only where a wave doubles the cell. The softest mode there has 88% of its kinetic energy on Hf and 12% on Mo, and moves the atoms mostly across the wavevector. Hf moves furthest.", "The spectrum has no gap wider than 6 cm⁻¹."]}, "run_times": {"this_property": ["r²SCAN single point (6 atoms, 10×10×10 k-mesh): 10 s on 4 vCPUs (AMD EPYC).", "r²SCAN single point, 7 runs: from 32 s (6 atoms, 10×10×10 k-mesh) to 58 s (12 atoms, 500 k-points) on 16 vCPUs (AMD EPYC), summing to 5.1 min.", "phonopy, phonon spectrum and thermal properties from given force constants (6 atoms): 2 s on 4 vCPUs (AMD EPYC).", "phonopy, phonon density of states from given force constants (6 atoms): 2 s on 4 vCPUs (AMD EPYC).", "phonopy, phonon dispersion from given force constants (6 atoms): 2 s on 4 vCPUs (AMD EPYC).", "Together these used 83 vCPU-minutes."]}}